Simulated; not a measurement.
{"formula": "CuTa2O6", "space_group": "P-1", "property": "altermagnetism and spin splitting", "method": {"name": "r²SCAN+U (U = 3 eV on Cu)", "program": "dft", "known_error": "Its classing of a given order agreed with a second analysis for all 137 antiferromagnets in our tests, so it is as sure as the calculated order and structure."}, "notes": ["In the calculated order, spins are opposed in all of the Cu–Cu pairs at 3.84 Å and in none at 5.16 Å. The real crystal's pattern can be another.", "The values leave out spin–orbit coupling.", "The remaining notes are on the crystal's structure and ground state.", "In our tests on ten oxides and oxychlorides of divalent Cu, the gap in r²SCAN with a U missed measured ones by 0.4 eV on average, and was from 1.0 too narrow to 0.4 too wide.", "r²SCAN+U can choose the wrong magnetic order, or give one to a crystal that really has none."], "structure": {"cell": {"a": 3.845, "b": 5.161, "c": 6.453, "alpha": 67.74, "beta": 79.21, "gamma": 70.97}, "sites": [["Cu", "1a", 0, 0, 0], ["Ta", "2i", 0.1681, 0.276, 0.3624], ["O", "2i", 0.014, 0.6823, 0.2952], ["O", "2i", 0.2452, 0.2036, 0.1026], ["O", "2i", 0.3133, 0.8224, 0.5724]], "relaxed_in": "r²SCAN+U (U = 3 eV on Cu)", "starting_structure": "a calculated one from the Open Quantum Materials Database"}, "values": {"is_altermagnet": false, "largest_spin_moment_within_a_sphere_μB": 0.73}, "ground_state": {"method": "r²SCAN+U", "program": "dft", "energy_above_hull_meV_per_atom": 60, "magnetic_order": "antiferromagnetic"}, "notes_on_the_results": {"notes": ["It isn't an altermagnet, since a translation takes one spin's atoms to the other's, which makes the two spins' bands the same at every k-point. None of the orders that were searched is one.", "The remaining notes are on the crystal's structure and ground state.", "The crystal lies 60 meV per atom above another structure of this formula, one from OQMD in space group Pmmm."]}}